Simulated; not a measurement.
{"formula": "V2O3", "space_group": "C2/c", "property": "barrier to an ion's migration", "of": {"ion": "O", "charge": -2, "mechanism": "vacancy", "path": "the easiest that leads in all three directions"}, "method": {"name": "r²SCAN+U (U = 1 eV on V) in a supercell, on paths from nudged elastic bands in the learned potential PET-OMat", "program": "The DFT code, with UPET 0.3.1 and ASE 3.30 for the paths", "known_error": "For doubly charged ions in magnets we have compared only two barriers with measurements, and r²SCAN+U was within the measured range for Co in CoO, and 0.4 eV above it for Ni in NiO, where half of that came from a saddle that ended in a higher electronic state."}, "notes": ["The barrier is the least energy, above the lowest form of one isolated vacancy, at which the hops that were found join into one network in three directions. The energy to make the vacancy, its binding to other defects, and zero-point motion are left out.", "The supercell has 80 atoms and repeats every 10.0 Å, with the crystal's lattice held. The vacancy is made by removing O²⁻, against a uniform background charge, so no polaron goes with it.", "The potential's own figures and the size corrections come from structures that the learned potential PET-OMat relaxed and DFT didn't. The potential was trained on PBE, and has no notion of charge.", "Each energy has its own size correction, for the strain between the defect and its periodic copies, which the potential finds in a cell of 320 atoms. By a sum over point charges, the charge's interaction with its copies makes the barrier too high by about 0.5 eV divided by the static permittivity, which wasn't calculated.", "The limiting hop is that of DFT's path, and needn't be the one that sets the potential's own barrier.", "An element's sites are numbered in the order in which the structure lists them.", "The search follows a limited number of forms and hops, and can miss a lower path.", "Fixed settings of the search for hops, unless a run says otherwise: BFGS relaxes the defect's forms to 0.015 eV/Å or for 150 steps, whichever comes first. Each hop is first relaxed halfway along, in up to 5 of the roomiest ways past the atoms in between. Only hops that may bear on a barrier, and a few more, get a band, by one of those ways. Another way gets one only if its middle lies below that band's top, so a lower way can be missed. A band starts with 5 to 9 images between its ends, and has springs of 1 eV/Å² and the improved tangent. FIRE moves it to 0.3 eV/Å or for 25 steps, and then, with its top image climbing and looser limits for the others, to 0.04 eV/Å or for 80 steps. A band that passes a resting place is split there. A top image that hasn't settled is then moved on its own, by BFGS. A hop is given up if its ends relax to other places, if over 0.12 eV/Å is left on its top image, or if an atom jumps over 2.2 Å between images. In a larger cell BFGS relaxes each form and saddle to 0.01 eV/Å or for 110 steps, with a saddle kept from moving along its band. Any band still running 120 minutes into the search is stopped, and so is any relaxation at 180 minutes.", "Fixed settings of DFT's correction of a hop: it takes up to 10 quasi-Newton steps, which start from the potential's force constants and move no atom over 0.2 Å. They end once the next is predicted to change the energy by under 0.02 eV, or 0.06 after the last that is allowed, and that change is added. A saddle whose first forces reach 0.15 eV/Å (rms) is also tested by a step off it, if any step is left.", "The remaining notes are on the crystal's structure and ground state.", "In our tests on oxides, the gap in r²SCAN with a U missed measured ones by 0.5 eV on average, and was about as often too wide as too narrow.", "r²SCAN+U can choose the wrong magnetic order, or give one to a crystal that really has none.", "With a U, an order of the d orbitals can distort a crystal far more than it really does."], "caution": "Some of these results are doubtful; see the notes after them.", "values": {"barrier_in_all_three_directions_eV": 1.17, "hops_calculated_in_DFT": [{"between": "O2 and O1", "length_Å": 2.9, "saddle_above_the_lowest_form_eV": 1.13}, {"between": "O2 and O1", "length_Å": 2.86, "saddle_above_the_lowest_form_eV": 1.17}, {"between": "O2 and O2", "length_Å": 2.95, "direction": "in the bc plane", "saddle_above_the_lowest_form_eV": 1.25}], "energy_above_the_lowest_form_eV": {"O2": 0.0, "O1": 0.17}, "neighbours_of_the_moving_ion": {"at_the_limiting_saddle": "1 V at 1.89 Å, 3 more V at 2.26 to 2.41 Å and 6 O at 2.58 to 3.01 Å", "nearest_other_atom_there": "V at 2.70 Å", "nearest_V_there_had_they_not_moved": "1.80 Å", "nearest_V_when_it_is_on_its_lattice_site": "4 at 1.94 to 2.12 Å"}, "size_correction_in_the_barrier_eV": -0.03, "by_the_learned_potential_alone": {"barrier_in_all_three_directions_eV": 1.29, "energies_along_the_limiting_hop_without_size_correction_eV": [0.01, 0.46, 0.95, 1.1, 0.94, 0.6, 0.17], "limiting_hop_bows_by_Å": 0.4}}, "structure": {"cell": {"a": 8.631, "b": 5.074, "c": 5.545, "beta": 123.34}, "sites": [["V", "8f", 0.0955, 0.2469, 0.0482], ["O", "4e", 0, 0.0697, 0.25], ["O", "8f", 0.1527, 0.4001, 0.7579]], "relaxed_in": "r²SCAN+U (U = 1 eV on V)", "starting_structure": "a measured one from the Crystallography Open Database"}, "ground_state": {"method": "r²SCAN+U", "program": "dft", "energy_above_hull_meV_per_atom": 0, "magnetic_order": "antiferromagnetic", "kind_of_order_is_decided_in_this_method": false}, "notes_on_the_results": {"notes": ["As the potential relaxes it, without DFT, the vacancy is lowest at O2. It is 0.16 eV higher at O1.", "The path also needs 1 other kind of hop, with a lower saddle, which this calculation left to the potential.", "The supercell's net moment is 0.0 μB with the vacancy at rest, and 0.0 at the saddle. Each was started from one pattern of spins, and other states of the spins or orbitals, which weren't searched, could shift the barrier.", "On the potential's vacancy and saddle, r²SCAN+U found forces of 0.33 eV/Å (rms). Relaxing them in r²SCAN+U moved atoms by up to 0.24 Å. That took 3 steps for the vacancy and 2 steps for the saddle.", "Of 14 candidate hops, the potential has a finished band for 9. With no correction for the cell's size, it has the limiting hop's top at 1.10 eV. The lowest hops that this calculation left to the potential are one from O2 to O2, of 2.59 Å along a, with its top at 0.87 eV; one from O2 to O1, of 2.71 Å, at 1.00 eV; one from O2 to O1, of 2.99 Å, at 2.30 eV. Those with no finished band include one from O2 to O2, of 2.72 Å, whose roughly relaxed middle lies at 2.64 eV.", "No barrier is given for the easiest path, since DFT didn't settle the saddle in 10 steps from the learned potential's structure.", "To the potential this lattice is squeezed, with a mean pressure of 12.5 GPa, which can shift its own values. PET-OMat learned the oxides and fluorides of V with a Hubbard U. PET-OMat takes no spins as input, and learned mostly from parallel ones.", "In the supercell the potential has 1.10 eV for the saddle that limits its own easiest path, and on the same structures, with no atom moved, a second potential, MACE-MPA-0, has 0.92 eV.", "The remaining notes are on the crystal's structure and ground state.", "The crystal's relaxation began in space group R-3c with 10 atoms in the primitive cell, and didn't keep that symmetry.", "The magnetic order is undecided, since the states that were compared may fill their orbitals differently.", "Against the structure on which the magnetic orders were first compared, the lowest one's relaxation strains the crystal by up to 2.5% and shifts atoms by up to 0.07 Å."]}, "run_times": {"this_property": ["The learned potential PET-OMat, relaxations and nudged elastic bands for a vacancy's hops, then single points of the smaller cell in MACE-MPA-0 (79 atoms, at least 9 paths, minima and saddles relaxed again with 319 atoms): 2.6 min on 16 vCPUs (Intel Xeon).", "The learned potential PET-OMat, finite-difference Hessian to precondition DFT's steps, 5 runs (79 atoms): 39 to 61 s each on 4 vCPUs, summing to 3.7 min.", "r²SCAN+U single point, 22 runs (79 atoms, 9 k-points, spin-polarised, charged cell): 61 s to 6.2 min each on 16 vCPUs, summing to 43 min.", "Together these used 12 vCPU-hours."]}}